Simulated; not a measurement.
{"material": "amorphous Ge₄₇S₅₃", "family": "infrared chalcogenide glasses", "design": {"base": "Ge", "second": "S", "second_percent": 53, "third": null, "third_percent": 0, "fourth": null, "fourth_percent": 0}, "nominal_atomic_percent": {"Ge": 47.0, "S": 53.0}, "method": "One cell of this glass, which learned potentials quenched from the melt and DFT then relaxed. One cell's values scatter about the glass's. The melts were cooled under a load, which was chosen to bring six trial glasses near their measured densities. So fast a quench leaves more disorder than a real glass has, and the composition may really crystallise or unmix. VASP then calculated the cells in r²SCAN+rVV10 at one k-point, without spin. A learned potential proposes how the ions follow a strain or a field, and directions in which it slides are pinned. That can leave one cell's modulus a fifth too high. The moduli are Voigt's averages, an upper bound. Neighbours are counted within 0.4 Å of the sum of their covalent radii but not across four-membered rings, and their means are over the atoms. The mean bond length averages each kind of bond's median. The formation energy is from the elements' crystals and molecules, with no correction. The electrons' responses are plain r²SCAN's. The spectrum is of independent electrons on a finer mesh, with the empty bands raised by HSE06's shift. Tauc's line is fitted where α is 100,000 to 400,000 per cm. The index is at 1550 nm, from that spectrum alone. The index leaves out the defects' absorption, below the Tauc gap or under 0.25 eV in r²SCAN. A nearly gapless cell's index can be a fifth from the others'.", "check_against_measurements": {"summary": "Against measurements on chalcogenide films and glasses, this method's mean error, and its root-mean-square error in a change, were: density 3% low and 4% (32 cases, and 1 with no value); Young's modulus 14% low and 20% (32 cases); index 7% high and 11% (18 cases); dielectric constant κ 4% high and 24% (8 cases, and 2 with no value); Tauc gap 22% low and 29% (27 cases). Over amorphous materials of all sorts, they were 1% high and 2% for 50 bond lengths, and 1% high and 13% for 53 coordination numbers. Between like materials the Tauc gap did no better than predicting no change. There were too few cases to judge dielectric constant κ. No formation energy or thermal conductivity was compared.", "properties": {"density": {"bar": "met", "least_change_taken_as_resolved": "10%"}, "Young's modulus": {"bar": "missed, with an error in a change of 20%, against a bar of 13% and 44% for predicting no change", "least_change_taken_as_resolved": "22%"}, "refractive index": {"bar": "missed, with an error in a change of 11%, against a bar of 3.5% and 22% for predicting no change", "least_change_taken_as_resolved": "13%"}, "mean bond length": {"bar": "missed, with an error in a change of 2.7% among films, against a bar of 2% and 22% for predicting no change", "least_change_taken_as_resolved": "4%"}, "mean coordination number": {"bar": "missed, with an error in a change of 13% (15% among films), against a bar of 10% and 69% for predicting no change", "least_change_taken_as_resolved": "17%"}}, "failed": {"Tauc gap, between like materials": "an error in a change of 29%, against a bar of 9% and 24% for predicting no change"}}, "atoms_in_the_cell": {"Ge": 47, "S": 53}, "density_g_per_cm3": 3.515, "youngs_modulus_gpa": 32.264, "mean_coordination": 2.9, "mean_bond_length_angstrom": 2.366, "formation_energy_ev_per_atom": -0.192, "static_dielectric_constant": 16.365, "refractive_index": 2.849, "tauc_gap_ev": 1.213, "bulk_modulus_gpa": 23.364, "shear_modulus_gpa": 12.704, "electronic_dielectric_constant": 7.918, "hse06_gap_between_levels_at_gamma_ev": 1.357, "failures": [], "structure_from_the_learned_potential": {"cubic_cell_side_angstrom": 13.352, "positions_angstrom": {"Ge": [[6.398, 3.544, 1.751], [10.789, 1.968, 2.902], [9.615, 3.032, 12.977], [5.053, 6.6, 0.287], [4.55, 0.558, 11.79], [4.598, 10.303, 4.816], [7.64, 8.617, 2.576], [9.658, 4.913, 4.769], [11.001, 5.587, 6.908], [1.137, 7.9, 0.715], [11.738, 2.173, 10.468], [8.836, 11.778, 7.165], [8.364, 6.109, 11.647], [2.896, 5.189, 4.574], [11.255, 10.26, 2.718], [6.417, 9.617, 11.896], [4.598, 12.071, 3.078], [4.188, 6.333, 10.357], [0.354, 3.255, 1.86], [12.639, 6.9, 8.735], [1.453, 7.701, 5.947], [4.433, 10.846, 0.904], [0.95, 7.865, 10.585], [8.437, 1.558, 5.573], [1.276, 13.192, 0.21], [1.904, 3.834, 11.134], [0.581, 2.968, 7.5], [7.681, 0.322, 12.546], [10.065, 8.561, 5.749], [1.514, 8.838, 3.691], [9.36, 12.009, 11.324], [12.044, 9.859, 12.393], [3.476, 8.568, 0.076], [1.031, 0.07, 5.414], [2.532, 0.245, 8.57], [4.881, 6.61, 7.014], [10.771, 7.014, 2.137], [6.513, 0.402, 3.012], [10.215, 3.079, 8.644], [12.671, 13.081, 10.35], [6.671, 9.453, 5.886], [3.004, 1.763, 2.817], [3.448, 2.008, 10.095], [6.23, 0.681, 8.485], [3.091, 11.307, 6.566], [11.99, 10.561, 8.515], [10.275, 8.194, 11.583]], "S": [[2.484, 12.963, 3.219], [7.845, 3.537, 4.731], [5.057, 2.292, 3.455], [8.791, 6.457, 3.285], [4.752, 5.035, 12.069], [5.369, 2.675, 9.104], [7.378, 10.055, 7.87], [11.682, 8.328, 4.0], [6.587, 7.224, 5.703], [11.245, 4.102, 3.289], [3.36, 12.102, 12.633], [3.298, 0.338, 6.384], [0.266, 6.689, 12.443], [3.075, 11.42, 8.826], [1.658, 3.037, 4.027], [2.48, 5.38, 9.417], [0.304, 0.532, 8.077], [11.626, 3.198, 6.794], [10.165, 12.168, 9.167], [2.303, 2.086, 0.735], [8.797, 4.991, 0.276], [6.277, 12.851, 10.758], [3.308, 8.391, 11.097], [3.268, 8.148, 7.322], [0.499, 10.091, 11.117], [13.179, 8.515, 7.245], [7.071, 7.564, 13.096], [10.857, 10.671, 6.385], [0.97, 5.538, 5.931], [10.266, 0.663, 4.639], [4.353, 4.591, 6.371], [8.644, 9.792, 11.094], [10.923, 8.413, 9.327], [3.888, 8.521, 3.705], [6.759, 0.148, 5.354], [6.646, 10.836, 0.557], [5.106, 5.454, 2.148], [1.063, 0.789, 11.474], [13.119, 9.771, 1.074], [12.711, 1.155, 2.192], [8.547, 2.146, 11.274], [8.39, 9.951, 4.45], [9.356, 5.107, 8.486], [0.995, 11.151, 5.847], [13.34, 3.651, 9.666], [9.245, 1.598, 1.307], [8.629, 1.592, 7.841], [11.708, 3.386, 12.39], [9.653, 9.075, 1.356], [11.275, 11.963, 12.64], [1.131, 6.753, 2.545], [5.907, 6.684, 9.048], [5.628, 1.497, 0.136]]}}, "structure_relaxed_by_dft": {"cubic_cell_side_angstrom": 13.417, "positions_angstrom": {"Ge": [[6.364, 3.621, 1.548], [10.872, 2.056, 3.005], [9.643, 3.188, 13.094], [5.059, 6.709, 0.216], [4.559, 0.542, 11.804], [4.671, 10.362, 4.861], [7.706, 8.504, 2.643], [9.704, 4.937, 4.905], [11.026, 5.491, 7.088], [1.106, 7.931, 0.67], [11.744, 2.123, 10.61], [9.028, 11.865, 7.126], [8.45, 6.267, 11.62], [2.932, 5.162, 4.562], [11.253, 10.133, 2.711], [6.472, 9.768, 11.875], [4.695, 12.1, 3.082], [4.136, 6.38, 10.348], [0.411, 3.269, 1.947], [12.737, 6.898, 8.809], [1.446, 7.666, 5.903], [4.475, 10.899, 0.878], [0.983, 8.04, 10.588], [8.441, 1.525, 5.66], [1.313, 13.283, 0.261], [1.871, 3.857, 11.16], [0.522, 2.929, 7.579], [7.693, 0.366, 12.701], [10.163, 8.591, 5.792], [1.546, 8.882, 3.69], [9.388, 12.178, 11.242], [12.111, 9.966, 12.457], [3.448, 8.633, 0.054], [0.918, 0.075, 5.599], [2.535, 0.23, 8.638], [4.895, 6.637, 7.01], [10.784, 6.86, 2.107], [6.63, 0.36, 3.003], [10.178, 2.991, 8.791], [12.723, 13.092, 10.555], [6.755, 9.511, 5.918], [3.119, 1.762, 2.85], [3.431, 2.016, 10.143], [6.19, 0.669, 8.528], [3.145, 11.415, 6.573], [12.207, 10.567, 8.434], [10.344, 8.317, 11.575]], "S": [[2.625, 13.039, 3.277], [7.9, 3.524, 4.857], [5.206, 2.336, 3.372], [8.789, 6.342, 3.315], [4.723, 5.124, 12.086], [5.354, 2.686, 9.152], [7.521, 10.144, 7.876], [11.706, 8.214, 3.983], [6.644, 7.27, 5.749], [11.419, 4.144, 3.545], [3.366, 12.158, 12.666], [3.253, 0.374, 6.434], [0.265, 6.775, 12.404], [3.153, 11.473, 8.84], [1.755, 2.991, 4.104], [2.433, 5.401, 9.409], [0.288, 0.461, 8.163], [11.582, 3.117, 6.914], [10.37, 12.189, 9.121], [2.338, 2.112, 0.789], [8.84, 5.189, 0.23], [6.366, 12.962, 10.814], [3.337, 8.464, 11.107], [3.258, 8.158, 7.293], [0.558, 10.242, 11.25], [13.155, 8.413, 7.145], [7.062, 7.684, 13.06], [11.014, 10.711, 6.325], [0.973, 5.502, 5.894], [10.272, 0.652, 4.662], [4.395, 4.603, 6.391], [8.719, 9.924, 11.098], [11.015, 8.472, 9.326], [3.932, 8.579, 3.738], [6.733, 0.138, 5.365], [6.67, 10.937, 0.501], [5.091, 5.517, 2.064], [1.004, 0.866, 11.623], [13.178, 9.814, 1.085], [12.757, 1.177, 2.266], [8.457, 2.29, 11.468], [8.453, 9.941, 4.439], [9.321, 5.031, 8.612], [1.043, 11.176, 5.886], [13.345, 3.596, 9.742], [9.247, 1.869, 1.462], [8.598, 1.473, 7.952], [11.729, 3.477, 12.452], [9.661, 8.956, 1.339], [11.248, 12.048, 12.697], [1.187, 6.786, 2.513], [5.889, 6.726, 9.059], [5.543, 1.496, 0.12]]}}, "run_times": ["melt and quench on a learned NEP in LAMMPS, and an anneal on PET-MAD-S 1.6, 6 runs (100 atoms): 1,607 to 1,639 s each on 4 vCPUs (AMD EPYC).", "r²SCAN+rVV10 relaxation in VASP, 6 runs (100 atoms): 369 to 1,785 s each on 16 vCPUs (AMD EPYC, Intel Xeon).", "r²SCAN response to a field in VASP, 4 runs (100 atoms): 1,000 to 2,429 s each on 16 vCPUs (AMD EPYC, Intel Xeon).", "r²SCAN+rVV10 force constants in VASP, 4 runs (100 atoms): 405 to 638 s each on 16 vCPUs (AMD EPYC, Intel Xeon).", "r²SCAN+rVV10 elastic constants in VASP, 6 runs (100 atoms): 585 to 850 s each on 16 vCPUs (AMD EPYC, Intel Xeon).", "HSE06 levels in VASP, 4 runs (100 atoms): 92 to 110 s each on 16 vCPUs (AMD EPYC, Intel Xeon).", "r²SCAN optical spectrum in VASP, 4 runs (100 atoms): 360 to 584 s each on 16 vCPUs (AMD EPYC, Intel Xeon)."]}